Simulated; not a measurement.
{"formula": "Gd3FeO6", "space_group": "Cmc2_1", "property": "phonon spectrum", "method": {"name": "harmonic phonons by finite displacements in r²SCAN+U", "program": "The DFT code for the forces and phonopy 4.13 for the interpolation, with our own scripts for the force constants and sums", "known_error": "In our tests of r²SCAN on magnetic insulators, mostly with a U, the highest optical frequency at Γ, without any longitudinal shift, was typically 1% from the measured one and at worst 35% (17 crystals), and the entropy, which lacks the spins' part, up to 22% too low (4)."}, "notes": ["The force constants are from frozen waves at 6 distinct wavevectors, on a superlattice that is at least 11 Å across.", "Its magnetic state has less symmetry than its space group, as has any distortion that comes with it, which can split modes, and where it makes two kinds of one named point, the softer is listed.", "The LO–TO splitting is from Born charges and ε∞ found by perturbation theory with PBEsol+U, on the crystal as relaxed in PBEsol+U, with a U of 3.5 eV on Fe, so the longitudinal modes and the highest frequency are less sure than the rest.", "The optical frequencies at Γ are without the shift of the longitudinal modes.", "The sums over the modes are given whether or not the crystal survives to each temperature, and leave out anharmonicity, thermal expansion and the spins' part.", "The forces are those of its calculated ferrimagnetic order at 0 K.", "An instability between the calculated wavevectors could be missed, as could a weak one to a uniform strain.", "The Debye temperature is that of a Debye spectrum with the same mean frequency, and can lie far from the usual one, which rests on the sound waves.", "The dispersion's lines are in the reciprocal axes of the conventional cell, and run from Γ up to the wave that doubles the primitive cell. A point with * is interpolated, which is least sure for the lowest branches, and can make a real mode imaginary. At ζ = 0 the longitudinal modes have their shift for that direction. The moments make some equivalent directions unlike. Each line is only one of those, and its indices don't say which.", "Wavevectors q are in the reciprocal axes of the conventional cell. After ≡ comes the shortest equivalent one.", "The remaining notes are on the crystal's structure and ground state.", "In our tests on oxides, the gap in r²SCAN with a U missed measured ones by 0.5 eV on average, and was about as often too wide as too narrow.", "r²SCAN+U can choose the wrong magnetic order, or give one to a crystal that really has none."], "caution": "The crystal's structure or ground state is in some doubt; see the notes after the results.", "values": {"has_imaginary_modes": false, "highest_frequency_cm-1": 664, "optical_frequencies_at_gamma_cm-1": [74, 96, 106, 110, 112, 112, 123, 125, 128, 132, 140, 160, 163, 168, 171, 177, 183, 190, 209, 218, 231, 235, 240, 241, 280, 291, 293, 301, 316, 330, 331, 331, 337, 338, 340, 350, 355, 372, 388, 389, 394, 397, 413, 429, 480, 506, 525, 534, 540, 543, 548, 564, 581, 593, 611, 629, 656], "highest_longitudinal_frequency_at_gamma_cm-1": 658, "frequencies_at_zone_boundary_cm-1": {"q = (1/2, 1/2, 0)": [58, 63, 65, 71, 92, 104, 110, 119, 121, 124, 125, 128, 133, 134, 140, 163, 172, 180, 181, 182, 194, 203, 211, 222, 235, 247, 253, 286, 290, 303, 316, 318, 320, 329, 332, 340, 348, 349, 358, 360, 380, 385, 391, 410, 415, 426, 464, 471, 490, 527, 540, 551, 554, 564, 572, 590, 609, 612, 650, 651], "q = (1, 0, 0) ≡ (0, 1, 0)": [58, 66, 70, 85, 97, 97, 98, 108, 112, 123, 126, 128, 146, 149, 157, 164, 171, 177, 178, 186, 189, 190, 196, 214, 224, 237, 243, 275, 277, 308, 309, 310, 331, 332, 339, 354, 357, 358, 364, 369, 374, 378, 396, 398, 422, 431, 459, 466, 478, 532, 535, 558, 568, 575, 580, 592, 593, 601, 640, 664], "q = (0, 0, 1/2)": [65, 65, 74, 75, 86, 86, 101, 101, 116, 116, 124, 125, 141, 141, 167, 167, 184, 184, 184, 185, 196, 196, 231, 231, 236, 236, 275, 276, 277, 277, 302, 302, 328, 328, 342, 342, 350, 351, 375, 375, 394, 394, 417, 418, 420, 421, 490, 490, 491, 491, 519, 520, 547, 548, 571, 571, 640, 641, 644, 645], "q = (1, 0, 1/2)": [74, 74, 89, 89, 98, 99, 111, 111, 111, 112, 132, 133, 154, 154, 159, 160, 168, 168, 175, 176, 197, 198, 221, 222, 234, 234, 268, 268, 284, 285, 319, 320, 332, 332, 346, 346, 351, 351, 386, 386, 389, 390, 413, 413, 419, 419, 465, 465, 496, 497, 521, 521, 568, 568, 572, 573, 620, 621, 648, 649], "q = (1/2, 1/2, 1/2)": [75, 75, 87, 88, 97, 97, 106, 106, 116, 116, 122, 122, 144, 144, 165, 165, 179, 179, 180, 181, 195, 196, 225, 225, 245, 245, 273, 273, 289, 290, 311, 311, 330, 331, 338, 338, 354, 354, 370, 370, 389, 389, 412, 412, 424, 424, 476, 477, 499, 499, 525, 525, 546, 546, 579, 579, 628, 629, 645, 646]}, "dispersion_cm-1": {"(ζ, 0, 0)": {"ζ = 0": [0, 0, 0, 74, 96, 107, 110, 112, 112, 123, 125, 128, 132, 140, 160, 168, 171, 177, 177, 183, 190, 213, 218, 231, 237, 240, 241, 280, 291, 301, 315, 330, 331, 331, 334, 338, 340, 341, 355, 372, 386, 388, 389, 394, 413, 429, 454, 481, 506, 525, 534, 540, 543, 548, 581, 593, 611, 626, 629, 656], "ζ = 1/2*": [45, 46, 81, 91, 92, 94, 98, 109, 119, 124, 128, 128, 136, 143, 156, 161, 170, 172, 176, 185, 191, 203, 212, 224, 229, 245, 253, 283, 289, 310, 314, 317, 326, 329, 334, 345, 346, 348, 354, 372, 377, 384, 388, 397, 424, 433, 462, 465, 490, 533, 534, 546, 556, 561, 581, 589, 606, 612, 650, 652], "ζ = 1": [58, 66, 70, 85, 97, 97, 98, 108, 112, 123, 126, 128, 146, 149, 157, 164, 171, 177, 178, 186, 189, 190, 196, 214, 224, 237, 243, 275, 277, 308, 309, 310, 331, 332, 339, 354, 357, 358, 364, 369, 374, 378, 396, 398, 422, 431, 459, 466, 478, 532, 535, 558, 568, 575, 580, 592, 593, 601, 640, 664]}, "(0, ζ, 0)": {"ζ = 0": [0, 0, 0, 74, 96, 106, 112, 112, 112, 123, 125, 128, 132, 140, 160, 163, 168, 171, 179, 183, 205, 209, 218, 231, 235, 240, 241, 280, 291, 293, 316, 325, 330, 331, 337, 338, 340, 350, 355, 372, 388, 389, 394, 397, 404, 421, 453, 480, 509, 525, 534, 542, 548, 564, 581, 593, 598, 616, 629, 658], "ζ = 1/2*": [37, 39, 72, 79, 92, 103, 105, 110, 111, 120, 126, 128, 132, 142, 159, 164, 171, 174, 179, 187, 197, 198, 209, 224, 232, 237, 246, 274, 285, 299, 315, 316, 321, 329, 346, 346, 351, 351, 358, 368, 377, 382, 392, 405, 421, 421, 456, 472, 489, 530, 535, 552, 559, 571, 574, 595, 596, 611, 634, 661], "ζ = 1": [58, 66, 70, 85, 97, 97, 98, 108, 112, 123, 126, 128, 146, 149, 157, 164, 171, 177, 178, 186, 189, 190, 196, 214, 224, 237, 243, 275, 277, 308, 309, 310, 331, 332, 339, 354, 357, 358, 364, 369, 374, 378, 396, 398, 422, 431, 459, 466, 478, 532, 535, 558, 568, 575, 580, 592, 593, 601, 640, 664]}, "(0, 0, ζ)": {"ζ = 0": [0, 0, 0, 74, 96, 106, 110, 112, 112, 124, 125, 128, 132, 140, 160, 163, 168, 177, 181, 190, 193, 209, 220, 231, 235, 240, 242, 280, 293, 298, 301, 316, 331, 331, 332, 337, 340, 350, 355, 372, 373, 388, 389, 397, 413, 429, 477, 480, 506, 525, 534, 540, 543, 559, 564, 593, 611, 628, 647, 656], "ζ = 1/4*": [37, 39, 75, 89, 91, 99, 100, 103, 114, 115, 119, 126, 130, 142, 150, 169, 175, 181, 190, 199, 200, 201, 220, 229, 233, 237, 253, 278, 286, 296, 299, 319, 324, 332, 335, 342, 343, 351, 363, 376, 380, 398, 400, 407, 407, 426, 477, 479, 500, 522, 523, 534, 543, 555, 564, 585, 624, 633, 647, 653], "ζ = 1/2": [65, 65, 74, 75, 86, 86, 101, 101, 116, 116, 124, 125, 141, 141, 167, 167, 184, 184, 184, 185, 196, 196, 231, 231, 236, 236, 275, 276, 277, 277, 302, 302, 328, 328, 342, 342, 350, 351, 375, 375, 394, 394, 417, 418, 420, 421, 490, 490, 491, 491, 519, 520, 547, 548, 571, 571, 640, 641, 644, 645]}}, "density_of_states": {"bin_width_cm-1": 40, "percent_of_modes": [0, 4, 11, 9, 11, 6, 4, 6, 11, 8, 5, 3, 3, 6, 4, 3, 3]}, "mean_frequency_cm-1": 310, "mean_frequency_by_element_cm-1": {"Gd": 139, "Fe": 274, "O": 401}, "debye_temperature_of_the_mean_frequency_K": 594, "widest_gap_cm-1": 19, "branch_groups": [{"branches": 46, "range_cm-1": [0, 434], "kinetic_energy_percent": {"O": 51, "Gd": 39, "Fe": 10}}, {"branches": 14, "range_cm-1": [453, 664], "kinetic_energy_percent": {"O": 90}}], "zero_point_energy_meV_per_atom": 57.6, "vibrational_free_energy_meV_per_atom": {"50 K": 57, "100 K": 55, "200 K": 45, "298 K": 26, "600 K": -70, "1000 K": -254}, "vibrational_entropy_J_per_K_mol_atoms": {"50 K": 1.6, "100 K": 5.9, "200 K": 14.8, "298 K": 22.2, "600 K": 37.7, "1000 K": 50.0}, "isochoric_heat_capacity_J_per_K_mol_atoms": {"50 K": 3.6, "100 K": 9.2, "200 K": 16.6, "298 K": 20.2, "600 K": 23.5, "1000 K": 24.4}, "isochoric_specific_heat_at_298_K_J_per_g_K": 0.324, "mean_on_site_force_constant_N_per_m": {"Gd": 223, "Fe": 335, "O": 169}, "rms_displacement_along_one_axis_at_298_K_Å": {"Gd": 0.066, "Fe": 0.07, "O": 0.08}, "rms_displacement_along_one_axis_at_0_K_Å": {"Gd": 0.031, "Fe": 0.039, "O": 0.056}, "rms_displacement_by_axis_at_298_K_Å": {"Gd": {"a": 0.066, "b": 0.068, "c": 0.065}, "Fe": {"a": 0.078, "b": 0.071, "c": 0.06}, "O": {"a": 0.083, "b": 0.08, "c": 0.078}}}, "structure": {"cell": {"a": 8.974, "b": 11.26, "c": 5.505}, "sites": [["Gd", "4a", 0, 0.1031, 0], ["Gd", "8b", 0.1927, 0.3943, 0.0451], ["Fe", "4a", 0, 0.3081, 0.5762], ["O", "4a", 0, 0.284, 0.2372], ["O", "4a", 0, 0.4605, 0.7251], ["O", "8b", 0.1571, 0.2372, 0.7536], ["O", "8b", 0.1603, 0.0152, 0.2734]], "relaxed_in": "r²SCAN+U (U = 2.5 eV on Fe)", "starting_structure": "a calculated one from the Materials Project"}, "ground_state": {"method": "r²SCAN+U", "program": "dft", "energy_above_hull_meV_per_atom": 9, "magnetic_order": "ferrimagnetic", "kind_of_order_is_decided_in_this_method": false}, "notes_on_the_results": {"notes": ["The zone's boundary is listed only where a wave doubles the cell. The softest mode there has 85% of its kinetic energy on Gd and 10% on O. Gd moves furthest.", "The remaining notes are on the crystal's structure and ground state.", "The magnetic order is undecided, since the lowest states are too close to rank with confidence.", "The gap depends on the order: in r²SCAN+U and on the same k-points, another state, with opposed spins and no net moment, has a gap that is 0.09 eV wider."]}, "run_times": {"this_property": ["r²SCAN+U single point, 291 runs (spin-polarised): from 18 s (20 atoms, 64 k-points) to 2.7 min (40 atoms, 32 k-points) on 16 vCPUs (AMD EPYC), summing to 4.7 h.", "PBEsol+U single point, 2 runs (20 atoms, spin-polarised): 49 s (30 k-points) and 2.3 min (147 k-points) on 4 vCPUs (Intel Xeon).", "PBEsol+U relaxation (20 atoms, 30 k-points, spin-polarised, 7 steps): 19 s on 16 vCPUs (AMD EPYC).", "PBEsol+U single point with band energies (20 atoms, 147 k-points, bands at 79 k-points, spin-polarised): 39 s on 16 vCPUs (AMD EPYC).", "PBEsol+U single point with band energies, 2 runs (20 atoms, 147 k-points, spin-polarised): 1.8 min (bands at 35 k-points) and 2.6 min (bands at 15 k-points) on 4 vCPUs (Intel Xeon).", "PBEsol+U DFPT permittivity and Born charges with their ground state (20 atoms, 54 k-points, 96-point k-mesh for the field's response in a reduced basis, spin-polarised): 3.4 min on one H100 GPU.", "phonopy, phonon spectrum and thermal properties from given force constants (20 atoms): 6 s on 4 vCPUs (AMD EPYC).", "phonopy, phonon density of states from given force constants (20 atoms): 3 s on 4 vCPUs (AMD EPYC).", "phonopy, phonon dispersion from given force constants (20 atoms): 2 s on 4 vCPUs (AMD EPYC).", "Together these used 75 vCPU-hours and 3.4 min of an H100."]}}